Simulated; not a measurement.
{"formula": "Fe2P", "space_group": "P-62m", "property": "relaxed structure and ground state", "method": {"name": "r²SCAN", "program": "VASP 6.6.1", "in_general": "The crystal is relaxed with density functional theory in VASP, a plane-wave PAW code, using r²SCAN, a meta-GGA functional, with spin. DFT starts from a learned potential's guess (PET-MAD or PET-OMat) where that lies near the starting structure, and from the starting structure too where the guess goes far. A few collinear magnetic orders are tried wherever a moment survives, and the relaxation keeps the starting symmetry unless such an order lowers it. All this is at 0 K, for perfectly ordered crystals, without zero-point energy, spin–orbit coupling, a Hubbard U or long-range dispersion forces. VASP gives the energies, forces and stresses, and our own optimiser moves the atoms and the cell, with the stress corrected for the finite cutoff.", "caveats": ["In our tests r²SCAN made most magnetic metals' net moments too large, a few by over half. A weak moment can be several times too large, and even a large one may not be real.", "r²SCAN puts the magnetic metals Cr, Fe and Co too low in energy beside many of their compounds, so one that has been made can seem unstable, most of all where that element is among its competing phases. In our tests, the formation energies of CoSb, Co₂P, Zr₂Co, HfCo₂, FeGe, FeSi and Cr₃Si lay about 0.1 to 0.2 eV per atom above measured ones, but those of Pt's alloys with Cr or Fe (CrPt₃, FePt, FePt₃ and Fe₃Pt) lay about as far below."]}, "notes": ["r²SCAN puts the magnetic metals Cr, Fe and Co too low in energy beside many of their compounds, so one that has been made can seem unstable, most of all where that element is among its competing phases. In our tests, the formation energies of CoSb, Co₂P, Zr₂Co, HfCo₂, FeGe, FeSi and Cr₃Si lay about 0.1 to 0.2 eV per atom above measured ones, but those of Pt's alloys with Cr or Fe (CrPt₃, FePt, FePt₃ and Fe₃Pt) lay about as far below.", "In our tests r²SCAN made most magnetic metals' net moments too large, a few by over half. A weak moment can be several times too large, and even a large one may not be real."], "caution": "Some of these results are doubtful; see the notes after them.", "values": {"volume_Å3_per_atom": 10.93, "density_g_per_cm3": 7.22, "formation_energy_eV_per_atom": -0.304, "cohesive_energy_eV_per_atom": 4.55, "band_gap_eV": 0.0, "magnetic_order": "ferromagnetic", "net_spin_moment_μB_per_formula_unit": 3.14, "largest_atomic_spin_moment_μB": 2.46}, "structure": {"cell": {"a": 5.78, "c": 3.4}, "sites": [["Fe", "3f", 0.4133, 0, 0], ["Fe", "3g", 0.743, 0, 0.5], ["P", "1a", 0, 0, 0], ["P", "2d", "1/3", "2/3", 0.5]], "relaxed_in": "r²SCAN", "starting_structure": "a measured one from the Crystallography Open Database", "before_relaxation": {"space_group": "P-62m", "cell": {"a": 5.868, "c": 3.458}, "sites": [["Fe", "3f", 0.404, 0, 0], ["Fe", "3g", 0.745, 0, 0.5], ["P", "1a", 0, 0, 0], ["P", "2d", "1/3", "2/3", 0.5]]}}, "measured": ["Measured at 295 K: a = 5.868 Å and c = 3.458 Å (Fujii et al., Journal of the Physical Society of Japan, 1979; COD 9012615). The relaxed volume is 4.6% smaller. In the measured cell, the relaxed fractional coordinates put every atom within 0.06 Å of its measured place."], "notes_on_the_results": {"notes": ["Relaxed Fe₂P: space group P-62m, 9 atoms in the primitive cell, 10.93 Å³ per atom, 7.22 g/cm³", "Neighbours: Fe1 has 5 P (1 at 2.39 and 4 at 2.43 Å) and 6 Fe (2 at 2.55 and 4 at 2.69 Å). Fe2 has 4 P (2 at 2.18 and 2 at 2.26 Å) and 8 Fe (2 at 2.55, 2 at 2.57 and 4 at 2.69 Å) [FeP₄ tetrahedron, angles 98 to 115°]. P1 has 9 Fe (6 at 2.26 and 3 at 2.39 Å) [PFe₉ tricapped trigonal prism]. P2 has 9 Fe (3 at 2.18 and 6 at 2.43 Å) [PFe₉ tricapped trigonal prism].", "Formation energy: −0.304 eV per atom, from ferromagnetic bcc Fe (space group Im-3m) and black P (space group Cmce; measured enthalpies usually start from red P or else from white P, which lies higher).", "Magnetism: ferromagnetic, with a net moment of 3.14 μB per formula unit (μ₀M = 1.116 T). The moments within atomic spheres, whose radii are about 0.4 of each atom's shortest bond and so grow with it, are Fe1 2.46, Fe2 0.84, P1 −0.05, P2 −0.05 μB.", "This is the lowest state found from 15 collinear starts. On the structure relaxed from parallel spins, rougher runs with fewer k-points give the states these energies in meV per Fe, by the share of pairs that are opposed: parallel, 0; none of Fe1–Fe2 at 2.55 Å, 2/3 of Fe2–Fe2 at 2.57 Å and none of Fe1–Fe1 at 4.13 Å, +46; none of Fe1–Fe2 at 2.55 Å, 2/3 of Fe2–Fe2 at 2.57 Å and 2/3 of Fe1–Fe1 at 4.13 Å, +51; all of Fe1–Fe2 at 2.55 Å, none of Fe2–Fe2 at 2.57 Å and none of Fe1–Fe1 at 4.13 Å, +152. With each relaxed and with the full k-points, the best other state lies 34 meV per Fe higher. The list leaves out further states, from +84 up.", "By our own fit to the orders' energies, the couplings compete. So a non-collinear order, which this search leaves out, may be lower.", "Band gap (r²SCAN): none, so it is a metal. The density of states at the Fermi level, averaged over about 0.1 eV, is 0.44 per eV per atom. Its spin polarisation is 62%, in favour of the minority spin."], "on_the_method": {"caveats": ["By our own fit to the orders' energies, the couplings compete. So a non-collinear order, which this search leaves out, may be lower."]}}, "run_times": {"this_calculation": ["VASP, r²SCAN single point, 12 runs (9 atoms, light settings): from 3.1 min (96 k-points, spin-polarised) to 19 min (360 k-points, spin-polarised) on 4 vCPUs (AMD EPYC), summing to 2.0 h.", "VASP, r²SCAN single point, 10 runs (spin-polarised): from 5.2 min (9 atoms, 588 k-points) to 2.0 h (18 atoms, 180 k-points, light settings) on 16 vCPUs, summing to 6.1 h.", "The learned potential PET-OMat, finite-difference Hessian to precondition DFT's relaxation, 5 runs: from 13 s (18 atoms) to 15 s (9 atoms) on 4 vCPUs, summing to 68 s.", "VASP, r²SCAN relaxation, 5 runs (spin-polarised): from 8.2 min (9 atoms, 243 k-points, 3 steps) to 73 min (18 atoms, 5×5×5 k-mesh, 4 steps) on 16 vCPUs, summing to 3.6 h.", "VASP, r²SCAN single point with band energies (9 atoms, 588 k-points, bands at 120 k-points, spin-polarised): 8.8 min on 16 vCPUs (AMD EPYC).", "Together these used 166 vCPU-hours."]}}